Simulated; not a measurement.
{"formula": "HfZrInC", "space_group": "P-3m1", "property": "relaxed structure and formation energy", "method": {"name": "r²SCAN", "program": "dft", "known_error": "On alloys and other crystals with few anions or none in our tests, it missed measured formation enthalpies by 0.05 eV per atom and volumes by 1.5% on average. Its competing phases and elements may have used any of our builds. Put on one zero, their energies agreed within 0.13 meV per atom in nine of ten, but about one magnetic run in fifty ended in another state."}, "notes": ["A learned potential took the relaxation's first steps, and DFT finished it. No distortion of lower symmetry was looked for, except any that an order of spins or orbitals brings, so the crystal may be unstable against one.", "The values with spin–orbit coupling rest on a further run, with no atom moved. All the others leave it out.", "The hull is built from a list of measured and predicted phases of these elements, in the same method. Most of those were relaxed by a learned potential and then loosely by DFT, which in a few left the potential's cell as it was.", "In our tests the cohesive energies of 22 transition metals missed by 0.4 eV per atom on average, and a compound carries its elements' errors in proportion.", "The states at the Fermi level are averaged over about 0.1 eV.", "A label such as C1 counts that element's sites, in the structure's order.", "Our list of phases has no other structure of this formula, so none was compared."], "structure": {"cell": {"a": 3.338, "c": 14.918}, "sites": [["Hf", "2d", "1/3", "2/3", 0.0812], ["Zr", "2d", "1/3", "2/3", 0.4167], ["In", "2d", "1/3", "2/3", 0.7524], ["C", "1a", 0, 0, 0], ["C", "1b", 0, 0, 0.5]], "relaxed_in": "r²SCAN", "before_relaxation": {"source": "a calculated one from the Open Quantum Materials Database", "space_group": "P-3m1", "cell": {"a": 3.347, "c": 15.016}, "sites": [["Hf", "2d", "1/3", "2/3", 0.0808], ["Zr", "2d", "1/3", "2/3", 0.417], ["In", "2d", "1/3", "2/3", 0.752], ["C", "1a", 0, 0, 0], ["C", "1b", 0, 0, 0.5]]}}, "values": {"formation_energy_eV_per_atom": -0.824, "energy_above_hull_meV_per_atom": 2, "cohesive_energy_eV_per_atom": 6.34, "band_gap_eV": 0.0, "states_at_fermi_level_per_eV_per_atom": 0.24, "unenhanced_sommerfeld_coefficient_mJ_per_K2_per_mol_of_atoms": 0.58, "density_g_per_cm3": 9.15, "volume_Å3_per_atom": 17.99, "magnetic_order": "none", "formation_energy_with_spin_orbit_eV_per_atom": -0.827, "band_gap_with_spin_orbit_eV": 0.0, "states_at_fermi_level_with_spin_orbit_per_eV_per_atom": 0.25, "dimensions_of_bonding": 3, "is_polar": false, "nearest_neighbours_Å": {"Hf–C": 2.28, "Zr–C": 2.29, "Hf–In": 3.14}, "neighbours": {"Hf": "3 C at 2.28 Å, 9 Hf (3 at 3.10 and 6 at 3.34 Å) and 3 In at 3.14 Å", "Zr": "3 C at 2.29 Å, 9 Zr (3 at 3.15 and 6 at 3.34 Å) and 3 In at 3.17 Å", "In": "3 Hf at 3.14 Å, 3 Zr at 3.17 Å and 6 In at 3.34 Å [anticuboctahedron]", "C1": "6 Hf at 2.28 Å [CHf₆ octahedron, angles 86 to 94°]", "C2": "6 Zr at 2.29 Å [CZr₆ octahedron, angles 87 to 93°]"}, "lowest_mixture_of_other_formulas": [{"formula": "Hf4Zr2In3C3", "space_group": "C2/c", "share_of_atoms": 0.75, "formation_energy_eV_per_atom": -0.825, "structure_is_from": "OQMD"}, {"formula": "Zr2InC", "space_group": "P6_3/mmc", "share_of_atoms": 0.25, "formation_energy_eV_per_atom": -0.832, "structure_is_from": "the Materials Project"}], "energy_above_that_mixture_meV_per_atom": 2}, "notes_on_the_results": {"notes": ["Through its 3 C, Hf shares edges with 3 Hf, and corners with 9 Hf (Hf–C–Hf 94 to 180°). Through its 3 C, Zr shares edges with 3 Zr, and corners with 9 Zr (Zr–C–Zr 93 to 180°). That count leaves out In.", "The formation energy is relative to hcp Hf, ω-Zr (lower in r²SCAN than its usual form), tetragonal In and graphite.", "No lower state came from starting with parallel spins."]}, "run_times": {"relaxation_and_ground_state": ["The learned potential PET-MAD, first guess at the structure, which DFT may not use (8 atoms): 9 s on 4 vCPUs (AMD EPYC).", "r²SCAN single point, 5 runs (8 atoms): from 10 s (98 k-points, spin-polarised) to 24 s (900 k-points) on 4 vCPUs (Intel Xeon), summing to 80 s.", "r²SCAN relaxation (8 atoms, 288 k-points, 5 steps): 20 s on 4 vCPUs (Intel Xeon).", "r²SCAN single point with band energies (8 atoms, 432 k-points, bands at 182 k-points): 9 s on 16 vCPUs (Intel Xeon).", "r²SCAN single point with density of states (8 atoms, 162 k-points, 1,296-point k-mesh for the density of states): 20 s on 4 vCPUs (Intel Xeon).", "r²SCAN+SOC single point with density of states (8 atoms, 162 k-points, 1,296-point k-mesh for the density of states): 21 s on 16 vCPUs (Intel Xeon).", "Together these used 17 vCPU-minutes."]}}